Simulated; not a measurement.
{"formula": "(NH4)2NaRh(NO2)6", "space_group": "Fm-3", "property": "infrared spectrum", "method": {"name": "r²SCAN, from the harmonic vibrations at Γ and the Born charges", "program": "dft", "known_error": "In our tests of r²SCAN on 200 measured infrared and Raman lines of 41 crystals, half of the frequencies were within 1.6% and nine in ten within 7%, soft ones worst, but no intensity was compared with a measurement."}, "notes": ["By symmetry, the optical modes are 4Ag + 4Eg + 10Tg, seen in Raman spectra alone; 13Tu, seen in infrared spectra alone; and 2Au + 2Eu, seen in neither.", "Only a few kinds of bond are examined in naming a mode's motion, so it may also stretch others.", "The lines are at their harmonic, transverse frequencies, and a negative one is imaginary. Stability away from Γ wasn't calculated. Intensities are areas, averaged over directions and for a mole of the formula as it's written. A relative one has the largest as 100, and is null where symmetry forbids the line. Only the main shares of the kinetic energy are given.", "Harmonic stretches of bonds to H lie several per cent above the real ones.", "The remaining notes are on the crystal's structure and ground state.", "In our tests on compounds of Rh, Ir, Pd, Pt or Au with oxygen or a halogen, the gap in r²SCAN was typically 30 to 50% narrower than HSE06's, which may itself be too wide."], "values": {"infrared_active_lines": 13, "strongest_line_cm-1": null, "as_calculated_for_the_unstable_structure": {"strongest_line_cm-1": 1416, "its_intensity_km_per_mol": 7195, "total_intensity_km_per_mol": 14846, "highest_polar_longitudinal_frequency_cm-1": 3516, "lines": [{"frequency_cm-1": -274, "symmetry": "Tg", "relative_intensity": null, "raman_active": true, "kinetic_energy": "H 98%", "motion": "turns NH₄ groups"}, {"frequency_cm-1": -271, "symmetry": "Tu", "relative_intensity": 0, "raman_active": false, "kinetic_energy": "H 100%", "motion": "turns NH₄ groups"}, {"frequency_cm-1": 73, "symmetry": "Eu", "relative_intensity": null, "raman_active": false, "kinetic_energy": "O 100%", "motion": "turns NO₂ groups"}, {"frequency_cm-1": 85, "symmetry": "Tg", "relative_intensity": null, "raman_active": true, "kinetic_energy": "O 84%, N 15%", "motion": "shifts NO₂ groups"}, {"frequency_cm-1": 97, "symmetry": "Tu", "relative_intensity": 4, "raman_active": false, "kinetic_energy": "Na 88%"}, {"frequency_cm-1": 105, "symmetry": "Tg", "relative_intensity": null, "raman_active": true, "kinetic_energy": "O 88%", "motion": "turns NO₂ groups"}, {"frequency_cm-1": 123, "symmetry": "Tu", "relative_intensity": 1, "raman_active": false, "kinetic_energy": "O 71%, N 16%"}, {"frequency_cm-1": 136, "symmetry": "Tg", "relative_intensity": null, "raman_active": true, "kinetic_energy": "N 46%, O 42%"}, {"frequency_cm-1": 151, "symmetry": "Tu", "relative_intensity": 2, "raman_active": false, "kinetic_energy": "N 46%, O 31%"}, {"frequency_cm-1": 170, "symmetry": "Au", "relative_intensity": null, "raman_active": false, "kinetic_energy": "O 100%", "motion": "turns NO₂ groups"}, {"frequency_cm-1": 174, "symmetry": "Tu", "relative_intensity": 7, "raman_active": false, "kinetic_energy": "O 58%, N 28%"}, {"frequency_cm-1": 175, "symmetry": "Tg", "relative_intensity": null, "raman_active": true, "kinetic_energy": "O 52%, N 38%"}, {"frequency_cm-1": 262, "symmetry": "Eg", "relative_intensity": null, "raman_active": true, "kinetic_energy": "O 74%, N 26%", "motion": "shifts NO₂ groups"}, {"frequency_cm-1": 267, "symmetry": "Tu", "relative_intensity": 2, "raman_active": false, "kinetic_energy": "O 63%, N 19%, Rh 18%", "motion": "shifts NO₂ groups"}, {"frequency_cm-1": 284, "symmetry": "Tg", "relative_intensity": null, "raman_active": true, "kinetic_energy": "O 77%, N 22%", "motion": "turns NO₂ groups"}, {"frequency_cm-1": 296, "symmetry": "Ag", "relative_intensity": null, "raman_active": true, "kinetic_energy": "O 76%, N 24%", "motion": "shifts NO₂ groups"}, {"frequency_cm-1": 387, "symmetry": "Tu", "relative_intensity": 2, "raman_active": false, "kinetic_energy": "O 53%, Rh 30%, N 17%"}, {"frequency_cm-1": 539, "symmetry": "Tg", "relative_intensity": null, "raman_active": true, "kinetic_energy": "N 81%, O 19%", "motion": "turns NO₂ groups"}, {"frequency_cm-1": 655, "symmetry": "Tu", "relative_intensity": 0, "raman_active": false, "kinetic_energy": "N 82%", "motion": "turns NO₂ groups"}, {"frequency_cm-1": 834, "symmetry": "Eg", "relative_intensity": null, "raman_active": true, "kinetic_energy": "O 74%, N 26%", "motion": "bends NO₂ groups"}, {"frequency_cm-1": 841, "symmetry": "Tu", "relative_intensity": 5, "raman_active": false, "kinetic_energy": "O 75%, N 24%", "motion": "bends NO₂ groups"}, {"frequency_cm-1": 854, "symmetry": "Ag", "relative_intensity": null, "raman_active": true, "kinetic_energy": "O 78%, N 22%", "motion": "bends NO₂ groups"}, {"frequency_cm-1": 1340, "symmetry": "Eg", "relative_intensity": null, "raman_active": true, "kinetic_energy": "O 52%, N 48%", "motion": "stretches N–O symmetrically"}, {"frequency_cm-1": 1347, "symmetry": "Tu", "relative_intensity": 24, "raman_active": false, "kinetic_energy": "N 48%, O 45%", "motion": "stretches N–O symmetrically"}, {"frequency_cm-1": 1376, "symmetry": "Tg", "relative_intensity": null, "raman_active": true, "kinetic_energy": "H 48%, N 37%", "motion": "bends NH₄ groups"}, {"frequency_cm-1": 1416, "symmetry": "Tu", "relative_intensity": 100, "raman_active": false, "kinetic_energy": "N 49%, H 28%, O 23%", "motion": "stretches N–O antisymmetrically"}, {"frequency_cm-1": 1422, "symmetry": "Ag", "relative_intensity": null, "raman_active": true, "kinetic_energy": "N 54%, O 46%", "motion": "stretches N–O symmetrically"}, {"frequency_cm-1": 1441, "symmetry": "Tu", "relative_intensity": 1, "raman_active": false, "kinetic_energy": "H 50%, N 35%, O 15%", "motion": "bends NH₄ groups"}, {"frequency_cm-1": 1470, "symmetry": "Tg", "relative_intensity": null, "raman_active": true, "kinetic_energy": "N 42%, H 36%, O 21%", "motion": "stretches N–O antisymmetrically"}, {"frequency_cm-1": 1667, "symmetry": "Eu", "relative_intensity": null, "raman_active": false, "kinetic_energy": "H 100%", "motion": "bends NH₄ groups"}, {"frequency_cm-1": 1693, "symmetry": "Eg", "relative_intensity": null, "raman_active": true, "kinetic_energy": "H 99%", "motion": "bends NH₄ groups"}, {"frequency_cm-1": 3409, "symmetry": "Au", "relative_intensity": null, "raman_active": false, "kinetic_energy": "H 100%", "motion": "stretches N–H symmetrically"}, {"frequency_cm-1": 3409, "symmetry": "Ag", "relative_intensity": null, "raman_active": true, "kinetic_energy": "H 100%", "motion": "stretches N–H symmetrically"}, {"frequency_cm-1": 3502, "symmetry": "Tg", "relative_intensity": null, "raman_active": true, "kinetic_energy": "H 92%", "motion": "stretches N–H antisymmetrically"}, {"frequency_cm-1": 3505, "symmetry": "Tu", "relative_intensity": 57, "raman_active": false, "kinetic_energy": "H 92%", "motion": "stretches N–H antisymmetrically"}]}}, "structure": {"cell": {"a": 10.509}, "sites": [["Na", "4a", 0, 0, 0], ["Rh", "4b", 0.5, 0.5, 0.5], ["N", "8c", 0.25, 0.25, 0.25], ["N", "24e", 0.3039, 0, 0], ["H", "32f", 0.306, 0.306, 0.306], ["O", "48h", 0, 0.1018, 0.2451]], "relaxed_in": "r²SCAN", "starting_structure": "a calculated one from the Materials Project"}, "ground_state": {"method": "r²SCAN", "program": "dft", "energy_above_hull_meV_per_atom": 185, "magnetic_order": "none"}, "notes_on_the_results": {"notes": ["No line or strength counts as a value, since the structure is unstable.", "The Born charges, as means over directions and each element's atoms, are 1.34 for Na, 0.80 for Rh, 1.10 for N, 0.44 for H and −1.21 for O. A line's dipole needn't follow from the mean Born charges, since their principal values run from −0.47 to 2.77 for N and from −2.13 to −0.48 for O.", "An imaginary frequency means that in r²SCAN the crystal would distort along that vibration. Moving the atoms along the vibration at 274i cm⁻¹ would lower the space group to R-3 or C2/m, or further, depending on how its components are combined."]}, "run_times": {"this_property": ["r²SCAN DFPT Γ-point phonons, permittivity and Born charges with their ground state (30 atoms, 3×3×3 k-mesh, further k-points of its own for the field's response): 22 s on 16 vCPUs (Intel Xeon)."]}}